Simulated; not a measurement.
{"formula": "La3PbC", "space_group": "Pm-3m", "property": "phonon-limited electrical resistivity", "method": {"name": "Harmonic phonons and their coupling to the electrons by linear response in PBEsol, with spin–orbit coupling, and then the Boltzmann equation, whose result our own script scales to the converged plasma energy", "program": "dft", "known_error": "In our tests on 16 heavy metals it gave 0.6 to 1.3 times the measured resistivities, and typically 0.85 times."}, "notes": ["The mesh of phonons stands for a supercell 16 Å wide. The electrons' smearing of 0.4 eV, with which the phonons were calculated, can hide a weak charge-density wave. For the sums over the Fermi surface, the phonons and their coupling were interpolated onto a much denser mesh.", "In our tests on 19 superconductors, which were without spin–orbit coupling, λ in PBEsol missed the value inferred from experiment by a factor of 1.4 on average.", "It's in PBEsol since we don't run r²SCAN's linear response with spin–orbit coupling."], "caution": "Some of these results are doubtful; see the notes after them.", "values": {"resistivity_300K_microohm_cm": 120, "resistivity_rise_300K_percent_per_K": 0.36, "resistivity_77K_microohm_cm": 21, "resistivity_of_8nm_wire_along_best_of_three_axes_300K_microohm_cm": 140, "current_weighted_mean_free_path_300K_nm": 2.5, "drude_lifetime_300K_fs": 5.3, "electronic_thermal_conductivity_by_wiedemann_franz_300K_W_per_m_K": 6.2, "plasma_energy_eV": 2.8, "root_mean_square_fermi_speed_1e6_m_per_s": 0.4, "states_of_both_spins_at_fermi_level_per_eV_per_atom": 0.51, "electron_phonon_coupling_lambda": 0.73, "transport_electron_phonon_coupling": 0.76, "phonon_energy_below_which_half_of_the_transport_coupling_lies_meV": 10, "phonon_energy_below_which_half_of_the_resistivity_at_77K_lies_meV": 7.9}, "structure": {"cell": {"a": 5.24}, "sites": [["La", "3c", 0, 0.5, 0.5], ["Pb", "1a", 0, 0, 0], ["C", "1b", 0.5, 0.5, 0.5]], "relaxed_in": "r²SCAN", "starting_structure": "a calculated one from the Materials Project"}, "ground_state": {"method": "r²SCAN", "program": "dft", "energy_above_hull_meV_per_atom": 0, "magnetic_order": "none"}, "notes_on_the_results": {"notes": ["The values aren't for the structure given, but for the one to which it relaxes again in PBEsol without spin–orbit coupling, where its volume is 4.1% smaller.", "In μΩ cm, the resistivity is 1207 times the transport coupling, λ_tr, over the square of the plasma energy in eV, times 0.95 for how fully 300 K excites the phonons, and times 1.06 for the rest: the current favours the states that scatter least, and the bands change within kT of the Fermi level. The rise with temperature and the value at 77 K are by Ziman's formula, which at 77 K lay 10 to 80% above the full Boltzmann equation in our tests.", "The mean free path is so short that a real crystal's resistivity would begin to saturate, below the value given. The wire is a square one along an edge of the cubic cell, whose walls scatter every electron diffusely. Wires in other directions may differ: in our two tests on cubic metals, they gave up to 7% more in NiAl, and about twice as much in ReO₃.", "The mean free path isn't scaled to the converged plasma energy, and its convergence with the mesh for the Fermi surface wasn't checked. With an eighth of the points on the mesh for the Fermi surface, the resistivity comes out 3% lower, and the wire's differs by 3%. The density of states on the mesh for the Fermi surface is 7% below the converged one, so λ is probably about as much too low. The figure that is given for the states at the Fermi level is the converged one, and not the mesh's. There were 2 runs, in which the phonons' mesh, the k-points and the Fermi surface's mesh stood for supercells of the following widths. At 16, 31 and 83 Å, the Fermi surface wasn't well resolved, and λ was 0.75. The run at 16, 31 and 114 Å gave this result. The phonons' own mesh wasn't refined. The phonons were calculated directly at none of the wavevectors that would double the primitive cell, so an instability there could be missed."]}, "run_times": {"this_property": ["PBEsol single point, 2 runs (5 atoms): 4 s (54 k-points) and 7 s (686 k-points) on 4 vCPUs (AMD EPYC).", "PBEsol relaxation (5 atoms, 256 k-points, 5 steps): 7 s on 4 vCPUs (AMD EPYC).", "PBEsol+SOC DFPT electron–phonon coupling with its ground state, Boltzmann resistivity and Eliashberg equations, 2 runs (5 atoms, 6×6×6 k-mesh, 3×3×3 q-mesh): 6.8 min (16×16×16 fine k- and q-mesh) and 7.1 min (22×22×22 fine k- and q-mesh) on 60 vCPUs (Intel Xeon).", "Together these used 14 vCPU-hours."]}}